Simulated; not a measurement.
{"formula": "K3Ca2TcO6", "space_group": "C2/m", "property": "band gap", "method": {"name": "HSE06, without phonons or spin–orbit coupling", "program": "dft", "known_error": "In our one test on a magnet of a 4d or 5d metal HSE06's gap was about 2 eV wider than the measured one, and in 44 magnetic insulators of 3d metals it missed by 0.7 eV on average."}, "notes": ["Whether the gap is direct is judged in the zone of the magnetic cell, which is twice as large as the crystal's primitive cell and folds its bands.", "The remaining notes are on the crystal's structure and ground state.", "r²SCAN can choose the wrong magnetic order, or give one to a crystal that really has none."], "caution": "Some of these results are doubtful; see the notes after them.", "values": {"band_gap_eV": 1.77, "gap_type": "direct", "least_direct_gap_eV": 1.77}, "structure": {"cell": {"a": 5.82, "b": 9.963, "c": 6.378, "beta": 108}, "sites": [["K", "2a", 0, 0, 0], ["K", "4g", 0, 0.3322, 0], ["Ca", "4h", 0, 0.1647, 0.5], ["Tc", "2d", 0, 0.5, 0.5], ["O", "4i", 0.2668, 0, 0.6889], ["O", "8j", 0.2034, 0.3575, 0.6821]], "relaxed_in": "r²SCAN", "starting_structure": "a calculated one from the Alexandria database"}, "ground_state": {"method": "r²SCAN", "program": "dft", "energy_above_hull_meV_per_atom": 11, "band_gap_eV": 0.42, "magnetic_order": "antiferromagnetic", "kind_of_order_is_decided_in_this_method": false}, "notes_on_the_results": {"notes": ["HSE06 can hold up moments and open a false gap in a compound of a 4d or 5d metal that is really a metal, as many ruthenates and molybdates are.", "The remaining notes are on the crystal's structure and ground state.", "The magnetic order is undecided, since the lowest states are too close to rank with confidence.", "The gap depends on the order: in r²SCAN and on the same k-points, another state, with a net moment of 2.0 μB per formula unit, has a gap that is 0.16 eV narrower."]}, "run_times": {"this_property": ["HSE06 single point with band energies (24 atoms, 30 k-points, bands at 9 k-points, spin-polarised): 1.7 min on 16 vCPUs (Intel Xeon)."]}}